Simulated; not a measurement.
{"formula": "C2O2Cl2", "space_group": "Pbca", "property": "spin–orbit splittings at the band edges", "method": {"name": "r²SCAN with spin–orbit coupling", "program": "dft", "known_error": "In our tests on 11 semiconductors with no atom heavier than tellurium, r²SCAN's split-off energies were typically 5% under the measured ones (in Carrier and Wei, arXiv:cond-mat/0403409), while its gaps are usually too narrow, and its spin splittings have had only one test against measurement (Sakano et al., arXiv:1205.3005)."}, "notes": ["The bands, and so the gap, were made self-consistent with spin–orbit coupling, with no atom moved.", "The crystal has an inversion, which with time reversal keeps every level twofold, so no band's spins are split.", "The remaining notes are on the crystal's structure and ground state.", "In a crystal of molecules, the gap in r²SCAN+rVV10 was typically 35 to 45% narrower than by G₀W₀ in our tests."], "values": {"r²SCAN_gap_without_the_coupling_eV": 2.98, "r²SCAN_gap_with_the_coupling_eV": 2.97, "valence_top_at": "Γ", "conduction_bottom_at": "Γ", "valence_spin_splitting_meV": 0, "valence_spin_splitting_coefficient_α_eV_Å": 0, "conduction_spin_splitting_meV": 0, "conduction_spin_splitting_coefficient_α_eV_Å": 0}, "structure": {"cell": {"a": 6.029, "b": 5.856, "c": 11.811}, "sites": [["C", "8c", 0.0213, 0.0684, 0.055], ["O", "8c", 0.1183, 0.2445, 0.0593], ["Cl", "8c", 0.0902, 0.0688, 0.8277]], "relaxed_in": "r²SCAN+rVV10", "starting_structure": "a calculated one from the Materials Cloud three-dimensional crystals database, as copied in the data set Massive Atomic Diversity"}, "ground_state": {"method": "r²SCAN+rVV10", "program": "dft", "energy_above_hull_meV_per_atom": 167, "magnetic_order": "none"}, "notes_on_the_results": {"notes": ["Without the coupling, neither edge is a threefold level that lies clear of the other bands, so no split-off energy is given."]}, "run_times": {"this_property": ["r²SCAN single point (24 atoms, 24 k-points): 6 s on 4 vCPUs (AMD EPYC).", "r²SCAN single point (24 atoms, 100 k-points): 7 s on 16 vCPUs (AMD EPYC).", "r²SCAN single point with band energies (24 atoms, 24 k-points, bands at 56 k-points): 9 s on 16 vCPUs (AMD EPYC).", "r²SCAN single point with band energies (24 atoms, 24 k-points, bands at 4 k-points): 6 s on 4 vCPUs (AMD EPYC).", "r²SCAN+SOC single point with band energies (24 atoms, 24 k-points, with a search for the band edges over many further k-points): 18 s on 16 vCPUs (AMD EPYC).", "Together these used 9.9 vCPU-minutes."]}}